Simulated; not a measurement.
{"formula": "C12H11CuIN3O", "space_group": "P-1", "property": "Bader charges", "method": {"name": "r²SCAN+rVV10, with Bader's analysis of the density", "program": "our DFT code", "known_error": "In our tests on over 100 crystals, our DFT code's and VASP's mean charges of an element differed by 0.01 e in the median, and by about 0.3 e at most, in perchlorates, where our DFT code's match a calculation with all the electrons."}, "notes": ["Sites are numbered by element in the order of the structure's list, and are given only where an element's atoms differ by 0.05 e or more.", "A Bader charge is not an oxidation state: in a salt it's usually smaller, and in an alloy it also counts how the atoms share the space.", "Our own script averages the atoms' charges, and gives any maximum of the density on a bond between two like atoms of a non-metal or metalloid to those atoms.", "The values leave out spin–orbit coupling.", "The remaining notes are on the crystal's structure and ground state.", "r²SCAN binds monovalent Cu in halides too weakly against divalent Cu and the metal, by 0.3 to 0.5 eV for each Cu atom in our tests against measurement. So it makes the real CuCl, CuBr and CuI unstable, and halides with less Cu too stable.", "r²SCAN+rVV10 puts Cu's and Ag's filled d levels too high, so such a compound's gap is typically 0.6 to 1.1 eV too narrow, and can close."], "structure": {"cell": {"a": 8.008, "b": 9.276, "c": 9.716, "alpha": 90.19, "beta": 73.58, "gamma": 64.43}, "sites": [["Cu", "2i", 0.079, 0.0336, 0.0867], ["C", "2i", 0.0149, 0.2328, 0.7567], ["C", "2i", 0.0451, 0.3513, 0.1592], ["C", "2i", 0.0934, 0.4789, 0.1603], ["C", "2i", 0.1286, 0.7963, 0.2967], ["C", "2i", 0.1257, 0.3962, 0.598], ["C", "2i", 0.2299, 0.6971, 0.3819], ["C", "2i", 0.2523, 0.471, 0.0488], ["C", "2i", 0.2513, 0.9756, 0.3213], ["C", "2i", 0.3083, 0.2092, 0.956], ["C", "2i", 0.3407, 0.7433, 0.4419], ["C", "2i", 0.3582, 0.335, 0.9446], ["C", "2i", 0.347, 0.8878, 0.4141], ["O", "2i", 0.2264, 0.2837, 0.4996], ["N", "2i", 0.0189, 0.3857, 0.731], ["N", "2i", 0.1529, 0.2176, 0.0616], ["N", "2i", 0.1467, 0.9303, 0.2606], ["H", "2i", 0.0121, 0.7771, 0.128], ["H", "2i", 0.0864, 0.6442, 0.7651], ["H", "2i", 0.1602, 0.1358, 0.7003], ["H", "2i", 0.1079, 0.5194, 0.5872], ["H", "2i", 0.2233, 0.584, 0.3986], ["H", "2i", 0.2932, 0.5685, 0.0416], ["H", "2i", 0.2596, 0.0858, 0.293], ["H", "2i", 0.3904, 0.0985, 0.8795], ["H", "2i", 0.4188, 0.67, 0.5109], ["H", "2i", 0.4279, 0.9304, 0.461], ["H", "2i", 0.4816, 0.326, 0.8563], ["I", "2i", 0.3038, 0.8214, 0.8492]], "relaxed_in": "r²SCAN+rVV10", "starting_structure": "a measured one from the Crystallography Open Database"}, "values": {"mean_charges_e": {"Cu": 0.55, "C": 0.35, "O": -1.22, "N": -1.32, "H": 0.08, "I": -0.52}, "charges_of_unlike_sites_e": {"C1": 0.33, "C2": 0.56, "C3": 0.37, "C4": 0.52, "C5": 1.5, "C6": -0.03, "C7": -0.01, "C8": 0.52, "C9": 0.51, "C10": -0.03, "C11": -0.01, "C12": -0.01}, "mean_basin_volumes_Å3": {"Cu": 13.4, "C": 9.9, "O": 19.9, "N": 12.5, "H": 6.2, "I": 48.4}}, "ground_state": {"method": "r²SCAN+rVV10", "program": "our DFT code", "energy_above_hull_meV_per_atom": 222, "magnetic_order": "none"}, "run_times": {"this_property": ["Our DFT code, r²SCAN+rVV10 single point with Bader charges (58 atoms, 80 k-points): 62 s on 16 vCPUs (AMD EPYC)."]}}